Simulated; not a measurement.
{"formula": "C5H12ClN", "space_group": "P2_1/c", "property": "electric field gradients and quadrupole couplings", "method": {"name": "r²SCAN+rVV10", "program": "dft", "known_error": "In our tests on 74 crystals, 83 quadrupole couplings of various elements lay typically 10% from the measured ones, and within 25% four times in five, though small ones can be far off."}, "notes": ["The gradients are for atoms at rest. Vzz is the tensor's principal value of largest size. A coupling is the size of eQVzz/h, for the isotope's tabulated quadrupole moment Q (Stone, IAEA, INDC(NDS)-0833, 2021). A site's number counts its element's sites in the structure's order.", "Our tests had no ²H, and no ¹⁴N in a molecule. Where water or a CH₃, NH₃ or NH₄ group turns, a measured coupling is an average, and can be far smaller.", "The remaining notes are on the crystal's structure and ground state.", "In a crystal of molecules, the gap in r²SCAN+rVV10 was typically 35 to 45% narrower than by G₀W₀ in our tests."], "structure": {"cell": {"a": 6.555, "b": 15.206, "c": 8.069, "beta": 124.29}, "sites": [["C", "4e", 0.1261, 0.1517, 0.3138], ["C", "4e", 0.2375, 0.5779, 0.4498], ["C", "4e", 0.2459, 0.6322, 0.1735], ["C", "4e", 0.3063, 0.0896, 0.4809], ["C", "4e", 0.3401, 0.7256, 0.1957], ["H", "4e", 0.1086, 0.616, 0.0162], ["H", "4e", 0.1345, 0.2184, 0.3683], ["H", "4e", 0.145, 0.5718, 0.5263], ["H", "4e", 0.1615, 0.1551, 0.197], ["H", "4e", 0.1975, 0.7259, 0.6588], ["H", "4e", 0.2785, 0.0881, 0.6023], ["H", "4e", 0.283, 0.0233, 0.421], ["H", "4e", 0.3978, 0.5853, 0.2352], ["H", "4e", 0.3994, 0.7356, 0.095], ["H", "4e", 0.4288, 0.5595, 0.5198], ["H", "4e", 0.4987, 0.7364, 0.349], ["H", "4e", 0.4954, 0.1111, 0.5436], ["N", "4e", 0.1292, 0.6202, 0.2833], ["Cl", "4e", 0.1386, 0.0976, 0.8701]], "relaxed_in": "r²SCAN+rVV10", "starting_structure": "a measured one from the Crystallography Open Database"}, "values": {"sites": {"C1": {"Vzz_1e21_V_per_m2": 3.78, "asymmetry": 0.29}, "C2": {"Vzz_1e21_V_per_m2": 5.61, "asymmetry": 0.53}, "C3": {"Vzz_1e21_V_per_m2": 3.79, "asymmetry": 0.31}, "C4": {"Vzz_1e21_V_per_m2": 1.04, "asymmetry": 0.37}, "C5": {"Vzz_1e21_V_per_m2": 0.93, "asymmetry": 0.28}, "H1": {"Vzz_1e21_V_per_m2": 2.52, "asymmetry": 0.08, "isotope": "2H", "quadrupole_coupling_size_MHz": 0.174, "highest_NQR_line_MHz": 0.134}, "H2": {"Vzz_1e21_V_per_m2": 2.59, "asymmetry": 0.09, "isotope": "2H", "quadrupole_coupling_size_MHz": 0.179, "highest_NQR_line_MHz": 0.138}, "H3": {"Vzz_1e21_V_per_m2": 2.55, "asymmetry": 0.04, "isotope": "2H", "quadrupole_coupling_size_MHz": 0.176, "highest_NQR_line_MHz": 0.134}, "H4": {"Vzz_1e21_V_per_m2": 2.57, "asymmetry": 0.09, "isotope": "2H", "quadrupole_coupling_size_MHz": 0.178, "highest_NQR_line_MHz": 0.137}, "H5": {"Vzz_1e21_V_per_m2": 2.69, "asymmetry": 0.04, "isotope": "2H", "quadrupole_coupling_size_MHz": 0.186, "highest_NQR_line_MHz": 0.141}, "H6": {"Vzz_1e21_V_per_m2": 2.67, "asymmetry": 0.04, "isotope": "2H", "quadrupole_coupling_size_MHz": 0.185, "highest_NQR_line_MHz": 0.141}, "H7": {"Vzz_1e21_V_per_m2": 2.76, "asymmetry": 0.03, "isotope": "2H", "quadrupole_coupling_size_MHz": 0.191, "highest_NQR_line_MHz": 0.145}, "H8": {"Vzz_1e21_V_per_m2": 2.69, "asymmetry": 0.1, "isotope": "2H", "quadrupole_coupling_size_MHz": 0.186, "highest_NQR_line_MHz": 0.144}, "H9": {"Vzz_1e21_V_per_m2": 2.83, "asymmetry": 0.03, "isotope": "2H", "quadrupole_coupling_size_MHz": 0.195, "highest_NQR_line_MHz": 0.148}, "H10": {"Vzz_1e21_V_per_m2": 2.67, "asymmetry": 0.04, "isotope": "2H", "quadrupole_coupling_size_MHz": 0.184, "highest_NQR_line_MHz": 0.14}, "H11": {"Vzz_1e21_V_per_m2": 2.81, "asymmetry": 0.02, "isotope": "2H", "quadrupole_coupling_size_MHz": 0.194, "highest_NQR_line_MHz": 0.146}, "H12": {"Vzz_1e21_V_per_m2": 2.79, "asymmetry": 0.03, "isotope": "2H", "quadrupole_coupling_size_MHz": 0.193, "highest_NQR_line_MHz": 0.146}, "N": {"Vzz_1e21_V_per_m2": -2.56, "asymmetry": 0.35, "isotope": "14N", "quadrupole_coupling_size_MHz": 1.27, "highest_NQR_line_MHz": 1.06}, "Cl": {"Vzz_1e21_V_per_m2": 4.18, "asymmetry": 0.17, "Vzz_axis": "towards a neighbouring C", "isotope": "35Cl", "quadrupole_coupling_size_MHz": 8.26, "highest_NQR_line_MHz": 4.15}}}, "ground_state": {"method": "r²SCAN+rVV10", "program": "dft", "energy_above_hull_meV_per_atom": 145, "magnetic_order": "none"}, "notes_on_the_results": {"notes": ["By Löwdin's projections, Cl's p orbital along the axis of Vzz holds 1.84 electrons, and the two across it 1.92 each on average. These counts move charge from anions to cations, so they compare only between sites with like neighbours, and to about 0.03 electron. In our tests an imbalance of under 0.2 electron followed the gradient poorly.", "The remaining notes are on the crystal's structure and ground state.", "Its volume ends 5% smaller than in the measured structure from which it began. The calculation leaves out thermal and zero-point expansion."]}, "run_times": {"this_property": ["r²SCAN+rVV10 single point with electric field gradients (76 atoms, 60 k-points): 17 s on 16 vCPUs (AMD EPYC).", "r²SCAN+rVV10 single point (76 atoms, 60 k-points): 33 s on 16 vCPUs (AMD EPYC).", "Together these used 13 vCPU-minutes."]}}